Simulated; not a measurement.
{"formula": "BiSe", "space_group": "P-3m1", "property": "surface energy and work function", "of": {"face": "(0 0 0 1)", "termination": "Se, with Bi at 1.51 Å, Se at 3.42 Å, Bi at 5.29 Å, Se at 6.84 Å and Bi at 9.49 Å beneath it as cut"}, "method": {"name": "r²SCAN+rVV10 on a slab", "program": "dft", "known_error": "In our r²SCAN tests, work functions were 0.2 eV too low on average and up to 0.7 (37 faces of 16 crystals), and five elements' mean surface energies within 21% of measurement; compounds' are untested."}, "notes": ["The surface stress is rough: in our test on one face of a metal, it went from 0.8 to 1.9 N/m with the mesh and the thickness.", "Layers, chains or molecules can stay where the learned potential left them, with forces under the limit, so the outer atoms' moves are unsure.", "The cut breaks no bond between nearest neighbours.", "The slab is bare and stoichiometric. A learned potential (PET-OMat) chose its cut and starting positions, from which r²SCAN+rVV10 relaxed it. A reconstruction may have been missed, and no other thickness was tried.", "The values leave out spin–orbit coupling."], "caution": "The crystal's structure or ground state is in some doubt; see the notes after the results.", "structure": {"cell": {"a": 4.211, "c": 23.488}, "sites": [["Bi", "2c", 0, 0, 0.1227], ["Bi", "2d", "1/3", "2/3", 0.2838], ["Bi", "2d", "1/3", "2/3", 0.5375], ["Se", "2c", 0, 0, 0.3495], ["Se", "2d", "1/3", "2/3", 0.0584], ["Se", "2d", "1/3", "2/3", 0.7958]], "relaxed_in": "r²SCAN+rVV10", "starting_structure": "a calculated one from the Materials Project", "slab": {"atoms": 12, "thickness_A": 23.5, "surface_cell": {"a": 4.21, "b": 4.21, "gamma": 120.0}}}, "values": {"surface_energy_J_per_m2": 0.15, "cleavage_energy_meV_per_A2": 18.7, "work_function_eV": 4.9, "tensile_surface_stress_averaged_over_directions_N_per_m": 0.2, "outer_atoms_move_out_from_slab_middle_A": {"Se": 0.0}}, "ground_state": {"method": "r²SCAN+rVV10", "program": "dft", "energy_above_hull_meV_per_atom": 5, "magnetic_order": "none"}, "notes_on_the_results": {"notes": ["The remaining notes are on the crystal's structure and ground state.", "Learned potentials relaxed some other structures of this formula and put them higher, and DFT didn't calculate them, so one may still be lower.", "The ground state's bands, in r²SCAN+rVV10, touch or overlap only slightly, and that functional can close a real gap."]}, "run_times": {"this_property": ["The learned potential PET-OMat, first guess at the structure, which DFT may not use (12 atoms): 10 s on 4 vCPUs (AMD EPYC).", "The learned potential PET-OMat, screening and relaxations of candidate slabs (at most 112 atoms, 14 faces): 3.2 min on 16 vCPUs (Intel Xeon).", "r²SCAN+rVV10 relaxation in a fixed cell (12 atoms, 81 k-points, cell with vacuum, 5 steps): 31 s on 16 vCPUs (AMD EPYC).", "r²SCAN+rVV10 single point, 2 runs (12 atoms): 12 s (507 k-points) and 13 s (169 k-points, cell with vacuum) on 16 vCPUs (AMD EPYC).", "Together these used 67 vCPU-minutes."]}}